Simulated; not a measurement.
{"formula": "Rb5TlI6", "space_group": "C2/m", "property": "spin–orbit splittings at the band edges", "method": {"name": "r²SCAN with spin–orbit coupling", "program": "dft", "known_error": "In our tests on 11 semiconductors with no atom heavier than tellurium, r²SCAN's split-off energies were typically 5% under the measured ones (in Carrier and Wei, arXiv:cond-mat/0403409), while its gaps are usually too narrow, and its spin splittings have had only one test against measurement (Sakano et al., arXiv:1205.3005)."}, "notes": ["The bands, and so the gap, were made self-consistent with spin–orbit coupling, with no atom moved.", "The crystal has an inversion, which with time reversal keeps every level twofold, so no band's spins are split.", "The ground state's gap with the coupling is from another run, whose band edges were sought in another way.", "Coordinates of k are in the reciprocal axes of the conventional cell.", "The remaining notes are on the crystal's structure and ground state.", "Without spin–orbit coupling, the gap in r²SCAN+rVV10 of a halide of Tl or Pb is typically about 10% too narrow.", "With spin–orbit coupling a gap in r²SCAN+rVV10 is usually too narrow, so it needn't be nearer the real one than the gap without."], "values": {"r²SCAN_gap_without_the_coupling_eV": 4.37, "r²SCAN_gap_with_the_coupling_eV": 3.83, "valence_top_at": "zone-boundary point k = (0, 0, 0.5)", "conduction_bottom_at": "near k = (0.27, 0.98, −0.23)", "valence_spin_splitting_meV": 0, "valence_spin_splitting_coefficient_α_eV_Å": 0, "conduction_spin_splitting_meV": 0, "conduction_spin_splitting_coefficient_α_eV_Å": 0}, "structure": {"cell": {"a": 8.87, "b": 15.367, "c": 8.872, "beta": 109.48}, "sites": [["Rb", "2a", 0, 0, 0], ["Rb", "4g", 0, 0.3317, 0], ["Rb", "4h", 0, 0.1662, 0.5], ["Tl", "2d", 0, 0.5, 0.5], ["I", "4i", 0.2563, 0, 0.7465], ["I", "8j", 0.2448, 0.3368, 0.7454]], "relaxed_in": "r²SCAN+rVV10", "starting_structure": "a calculated one from the Alexandria database"}, "ground_state": {"method": "r²SCAN+rVV10", "program": "dft", "energy_above_hull_meV_per_atom": 6, "magnetic_order": "none"}, "notes_on_the_results": {"notes": ["Without the coupling, the conduction edge at the zone-boundary point k = (0, 0, 0.5) has three levels within 510 meV. With it, the second pair of levels there lies 727 meV higher than the first, and the third 1.07 eV higher. The closest fit to one threefold level has a split-off energy of 810 meV. That doesn't count as a value, since levels so far apart may be unrelated, and fit by chance.", "Without the coupling, the valence edge isn't a threefold level that lies clear of the other bands, so it gets no split-off energy."]}, "run_times": {"this_property": ["r²SCAN single point, 2 runs (12 atoms): 12 s (3×3×3 k-mesh) and 25 s (80 k-points) on 4 vCPUs (Intel Xeon).", "r²SCAN single point with band energies (12 atoms, 3×3×3 k-mesh, bands at 49 k-points): 9 s on 16 vCPUs (AMD EPYC).", "r²SCAN single point with band energies (12 atoms, 3×3×3 k-mesh, bands at 23 k-points): 23 s on 4 vCPUs (Intel Xeon).", "r²SCAN+SOC single point with band energies (12 atoms, 3×3×3 k-mesh, with a search for the band edges over many further k-points): 29 s on 16 vCPUs (Intel Xeon).", "Together these used 14 vCPU-minutes."]}}